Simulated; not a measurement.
{"formula": "AgCo2GaF8", "space_group": "C2/m", "property": "band gap and magnetic moments under pressure", "method": {"name": "r²SCAN+U (U = 2.3 eV on Co), from cells of slightly less and more volume with the shape and atoms relaxed, at 0 K", "program": "dft", "known_error": "In our tests of r²SCAN on nine mostly stiff crystals without moments, the gap's dE/d ln V was on average 1.0 eV from the measured one and its dE/dP 7 meV per GPa, though a soft crystal's error per GPa can be many times that, and those tests say nothing of a magnet's slopes."}, "notes": ["The remaining notes are on the crystal's structure and ground state.", "In our tests on five chlorides and bromides, the gap in r²SCAN with a U was up to 1.5 eV too narrow. We have tested no fluoride, whose gap may be several eV too narrow.", "r²SCAN+U can choose the wrong magnetic order, or give one to a crystal that really has none.", "With a U, an order of the d orbitals can distort a crystal far more than it really does."], "caution": "Some of these results are doubtful; see the notes after them.", "structure": {"cell": {"a": 6.673, "b": 6.845, "c": 6.606, "beta": 90.35}, "sites": [["Ag", "2a", 0, 0, 0], ["Co", "4i", 0.4992, 0, 0.2511], ["Ga", "2c", 0, 0, 0.5], ["F", "4g", 0, 0.3266, 0], ["F", "4h", 0, 0.2864, 0.5], ["F", "4i", 0.2021, 0, 0.6989], ["F", "4i", 0.2027, 0, 0.3039]], "relaxed_in": "r²SCAN+U (U = 2.3 eV on Co)", "starting_structure": "a calculated one from the Alexandria database"}, "values": {"gap_slope_with_pressure_meV_per_GPa": -2.9, "gap_slope_with_log_volume_eV": 0.3, "least_direct_gap_slope_with_log_volume_eV": 0.02, "log_moment_slope_with_log_volume": 0.03, "hydrostatic_bulk_modulus_GPa": 102}, "ground_state": {"method": "r²SCAN+U", "program": "dft", "energy_above_hull_meV_per_atom": 75, "band_gap_eV": 2.02, "magnetic_order": "antiferromagnetic"}, "notes_on_the_results": {"notes": ["With 2% less and more volume (steps of 0.02 in ln V), and the shape and atoms relaxed, in the same magnetic order, the pressure changes by +2.14 and −1.94 GPa, which is a bulk modulus of 102 GPa. Each 1% of volume changes a by 0.32%, b by 0.44% and c by 0.24%, and the angles too.", "The r²SCAN+U gap changes by −4 meV when squeezed and by +8 meV when stretched, so dE/d ln V is 0.30 eV and dE/dP is −2.9 meV per GPa. The two sides differ, so that slope is rough.", "The least direct gap changes by +1 meV when squeezed and by +2 meV when stretched, so its dE/d ln V is 0.02 eV and its dE/dP is −0.2 meV per GPa. The two sides differ, so that slope is rough.", "The integral of the spin density's size, which is 0.49 μB per atom, changes by −0.06% when squeezed and by +0.05% when stretched, so d ln m/d ln V is 0.03.", "Its elastic constants didn't settle whether the structure is mechanically stable, and these results are for it with its symmetry kept.", "A slope of under 1 eV in the volume is within the method's error, so even its sign is unsure.", "The remaining notes are on the crystal's structure and ground state.", "The crystal's structure is within 0.1 Å of space group Cmmm.", "The crystal's relaxation began in space group Cmmm with 12 atoms in the primitive cell, and didn't keep that symmetry."]}, "run_times": {"this_property": ["r²SCAN+U relaxation in a fixed cell, 7 runs (12 atoms, 256 k-points, spin-polarised): from 38 s (2 steps) to 2.4 min (4 steps) on 16 vCPUs (Intel Xeon), summing to 9.3 min.", "r²SCAN+U single point with band energies, 3 runs (12 atoms, 256 k-points, spin-polarised): from 20 s (bands at 54 k-points) to 40 s (bands at 78 k-points) on 16 vCPUs (Intel Xeon), summing to 98 s.", "Together these used 2.9 vCPU-hours."]}}